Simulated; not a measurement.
{"formula": "SrMg6Sn2", "space_group": "P4/mmm", "property": "Mössbauer parameters", "of": {"nucleus": "119Sn"}, "method": {"name": "r²SCAN", "program": "dft", "known_error": "In our tests its isomer shifts missed 27 measured ones by 0.12 mm/s on average, and its splittings were typically a quarter off, and too large for tin(II)."}, "notes": ["The parameters are for atoms at rest. Velocities are for the γ ray of 23.87 keV. The splitting has the sign of eQVzz, for the excited level's tabulated quadrupole moment Q of −132 mb (Stone, IAEA, INDC(NDS)-0833, 2021).", "The isomer shift is against CaSnO₃ or SnO₂, from the density at the nucleus by a straight line that is fitted to the measured shifts of 27 sites. How well it ranks similar crystals hasn't been tested.", "Spin–orbit coupling is left out, which can move the gradients at and beside Sn. In our tests it moved some heavy elements' by next to nothing, and Bi's in Bi₂Se₃ by over half."], "structure": {"cell": {"a": 4.643, "c": 10.774}, "sites": [["Sr", "1a", 0, 0, 0], ["Mg", "1b", 0, 0, 0.5], ["Mg", "1d", 0.5, 0.5, 0.5], ["Mg", "4i", 0, 0.5, 0.2982], ["Sn", "2h", 0.5, 0.5, 0.1372]], "relaxed_in": "r²SCAN", "starting_structure": "a calculated one from the Alexandria database"}, "values": {"sites": {"Sn": {"isomer_shift_mm_per_s": 2.05, "quadrupole_splitting_mm_per_s": -1.35, "Vzz_1e21_V_per_m2": 16.3, "asymmetry": 0, "Vzz_axis": "along c (towards a neighbouring Sn)"}}}, "ground_state": {"method": "r²SCAN", "program": "dft", "energy_above_hull_meV_per_atom": 49, "magnetic_order": "none"}, "notes_on_the_results": {"notes": ["By Löwdin's projections, Sn's valence shell holds 1.57 s and 3.74 p electrons, of which the p orbital along the axis of Vzz holds 1.08 electrons, and the two across it 1.33 each on average. These counts move charge from anions to cations, so they compare only between sites with like neighbours, and to about 0.03 electron. In our tests such counts followed large changes of a gradient, but not always those of about 10%. In a few test crystals an s electron was worth about +3.6 mm/s of shift, and a p electron −0.4."]}, "run_times": {"this_property": ["r²SCAN single point with electric field gradients (9 atoms, 1,690 k-points): 12 s on 16 vCPUs (AMD EPYC).", "r²SCAN single point with electric field gradients (9 atoms, 784 k-points): 24 s on 4 vCPUs (AMD EPYC).", "r²SCAN single point (9 atoms, 384 k-points): 15 s on 4 vCPUs (AMD EPYC).", "Together these used 5.8 vCPU-minutes."]}}